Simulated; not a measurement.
{"formula": "Cs3FeBr5", "space_group": "I4/mcm", "property": "band gap and magnetic moments under pressure", "method": {"name": "r²SCAN+U+rVV10 (U = 2.5 eV on Fe), from cells of slightly less and more volume with the shape and atoms relaxed, at 0 K", "program": "dft", "known_error": "In our tests of r²SCAN on nine mostly stiff crystals without moments, the gap's dE/d ln V was on average 1.0 eV from the measured one and its dE/dP 7 meV per GPa, though a soft crystal's error per GPa can be many times that, and those tests say nothing of a magnet's slopes."}, "notes": ["The remaining notes are on the crystal's structure and ground state.", "In our tests on five chlorides and bromides, the gap in r²SCAN with a U was up to 1.5 eV too narrow.", "r²SCAN+U+rVV10 can choose the wrong magnetic order, or give one to a crystal that really has none."], "caution": "Some of these results are doubtful; see the notes after them.", "structure": {"cell": {"a": 9.426, "c": 15.437}, "sites": [["Cs", "4a", 0, 0, 0.25], ["Cs", "8h", 0.157, 0.657, 0], ["Fe", "4b", 0, 0.5, 0.25], ["Br", "4c", 0, 0, 0], ["Br", "16l", 0.1467, 0.6467, 0.3457]], "relaxed_in": "r²SCAN+U+rVV10 (U = 2.5 eV on Fe)", "starting_structure": "a calculated one from the Materials Project"}, "values": {"gap_slope_with_pressure_meV_per_GPa": -56.0, "gap_slope_with_log_volume_eV": 0.78, "least_direct_gap_slope_with_log_volume_eV": 0.75, "log_moment_slope_with_log_volume": 0.0, "hydrostatic_bulk_modulus_GPa": 14.0}, "ground_state": {"method": "r²SCAN+U+rVV10", "program": "dft", "energy_above_hull_meV_per_atom": 10, "band_gap_eV": 2.81, "magnetic_order": "ferromagnetic", "kind_of_order_is_decided_in_this_method": false}, "notes_on_the_results": {"notes": ["With 2% less and more volume (steps of 0.02 in ln V), and the shape and atoms relaxed, in the same magnetic order, the pressure changes by +0.29 and −0.26 GPa, which is a bulk modulus of 14.0 GPa. Each 1% of volume changes a by 0.41% and c by 0.19%.", "The r²SCAN+U+rVV10 gap changes by −16 meV when squeezed and by +15 meV when stretched, so dE/d ln V is 0.78 eV and dE/dP is −56.0 meV per GPa.", "The least direct gap changes by −15 meV when squeezed and by +15 meV when stretched, so its dE/d ln V is 0.75 eV and its dE/dP is −53.6 meV per GPa.", "The integral of the spin density's size, which is 0.45 μB per atom, changes by +0.01% when squeezed and by −0.01% when stretched, so d ln m/d ln V is 0.00. The net moment doesn't change.", "A slope of under 1 eV in the volume is within the method's error, so even its sign is unsure.", "The remaining notes are on the crystal's structure and ground state.", "The magnetic order is undecided, since the lowest states are too close to rank with confidence.", "The gap depends on the order: in r²SCAN+U+rVV10 and on the same k-points, another state, with opposed spins and no net moment, has a gap that is 0.08 eV wider."]}, "run_times": {"this_property": ["r²SCAN+U+rVV10 relaxation in a fixed cell, 5 runs (18 atoms, 75 k-points, spin-polarised): from 19 s (1 step) to 29 s (3 steps) on 16 vCPUs (AMD EPYC), summing to 1.8 min.", "r²SCAN+U+rVV10 single point with band energies, 3 runs (18 atoms, 75 k-points, bands at 26 k-points, spin-polarised): 26 to 37 s each on 16 vCPUs (AMD EPYC), summing to 93 s.", "Together these used 53 vCPU-minutes."]}}